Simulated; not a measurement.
{"formula": "Mg5In2", "space_group": "Ibam", "property": "electric field gradients and quadrupole couplings", "method": {"name": "r²SCAN", "program": "dft", "known_error": "In our tests on 74 crystals, 83 quadrupole couplings of various elements lay typically 10% from the measured ones, and within 25% four times in five, though small ones can be far off."}, "notes": ["The gradients are for atoms at rest. Vzz is the tensor's principal value of largest size. A coupling is the size of eQVzz/h, for the isotope's tabulated quadrupole moment Q (Stone, IAEA, INDC(NDS)-0833, 2021). A site's number counts its element's sites in the structure's order.", "Spin–orbit coupling is left out, which can move the gradients at and beside In. In our tests it moved some heavy elements' by next to nothing, and Bi's in Bi₂Se₃ by over half."], "caution": "Some of these results are doubtful; see the notes after them.", "values": {"sites": {"Mg1": {"Vzz_1e21_V_per_m2": 0.35, "asymmetry": 0.04, "isotope": "25Mg", "quadrupole_coupling_size_MHz": 1.68, "highest_NQR_line_MHz": 0.505}, "Mg2": {"Vzz_1e21_V_per_m2": 0.67, "asymmetry": 0.88, "isotope": "25Mg", "quadrupole_coupling_size_MHz": 3.22, "highest_NQR_line_MHz": 0.868}, "Mg3": {"Vzz_1e21_V_per_m2": -0.8, "asymmetry": 0.0, "isotope": "25Mg", "quadrupole_coupling_size_MHz": 3.85, "highest_NQR_line_MHz": 1.15}, "In": {"Vzz_1e21_V_per_m2": -2.4, "asymmetry": 0.42, "Vzz_axis": "towards a neighbouring Mg", "isotope": "115In", "quadrupole_coupling_size_MHz": 44.8, "highest_NQR_line_MHz": 7.36}}}, "structure": {"cell": {"a": 7.311, "b": 14.091, "c": 6.216}, "sites": [["Mg", "4a", 0, 0, 0.25], ["Mg", "8g", 0, 0.2327, 0.25], ["Mg", "8j", 0.1642, 0.4115, 0], ["In", "8j", 0.2326, 0.622, 0]], "relaxed_in": "r²SCAN", "starting_structure": "a calculated one from the Materials Project"}, "ground_state": {"method": "r²SCAN", "program": "dft", "energy_above_hull_meV_per_atom": 0, "magnetic_order": "none"}, "notes_on_the_results": {"notes": ["At In, a coarser mesh of k-points changes the gradient by 23%.", "By Löwdin's projections, In's p orbital along the axis of Vzz holds 1.32 electrons, and the two across it 1.29 each on average. These counts move charge from anions to cations, so they compare only between sites with like neighbours, and to about 0.03 electron. In our tests an imbalance of under 0.2 electron followed the gradient poorly.", "At Mg1, Mg2 and Mg3, a coarser mesh of k-points may change the gradient by up to a quarter, or by 0.04 × 10²¹ V/m² where it is small.", "Where the asymmetry is near 1, Vzz's sign and axis say little."]}, "run_times": {"this_property": ["r²SCAN single point with electric field gradients, 2 runs (14 atoms): 9 s (320 k-points) and 14 s (600 k-points) on 16 vCPUs (AMD EPYC).", "r²SCAN single point (14 atoms, 300 k-points): 10 s on 16 vCPUs (AMD EPYC).", "Together these used 8.8 vCPU-minutes."]}}